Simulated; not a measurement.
{"formula": "La2Cu6P3", "space_group": "P-62m", "property": "electric field gradients and quadrupole couplings", "method": {"name": "r²SCAN", "program": "dft", "known_error": "In our tests on 74 crystals, 83 quadrupole couplings of various elements lay typically 10% from the measured ones, and within 25% four times in five, though small ones can be far off."}, "notes": ["The gradients are for atoms at rest. Vzz is the tensor's principal value of largest size. A coupling is the size of eQVzz/h, for the isotope's tabulated quadrupole moment Q (Stone, IAEA, INDC(NDS)-0833, 2021). A site's number counts its element's sites in the structure's order."], "caution": "Some of these results are doubtful; see the notes after them.", "structure": {"cell": {"a": 7.225, "c": 3.995}, "sites": [["La", "2c", "1/3", "2/3", 0], ["Cu", "3f", 0.1939, 0, 0], ["Cu", "3g", 0.7204, 0, 0.5], ["P", "3g", 0.3613, 0, 0.5]], "relaxed_in": "r²SCAN", "starting_structure": "a calculated one from the Alexandria database"}, "values": {"sites": {"La": {"Vzz_1e21_V_per_m2": -0.92, "asymmetry": 0.0, "isotope": "139La", "quadrupole_coupling_size_MHz": 4.58, "highest_NQR_line_MHz": 0.981}, "Cu1": {"Vzz_1e21_V_per_m2": 3.13, "asymmetry": 0.29, "Vzz_axis": "at right angles to c", "isotope": "63Cu", "quadrupole_coupling_size_MHz": 16.6, "highest_NQR_line_MHz": 8.44}, "Cu2": {"Vzz_1e21_V_per_m2": 1.36, "asymmetry": 0.83, "Vzz_axis": "along c", "isotope": "63Cu", "quadrupole_coupling_size_MHz": 7.24, "highest_NQR_line_MHz": 4.02}, "P": {"Vzz_1e21_V_per_m2": 2.97, "asymmetry": 0.2}}}, "ground_state": {"method": "r²SCAN", "program": "dft", "energy_above_hull_meV_per_atom": 60, "magnetic_order": "none"}, "notes_on_the_results": {"notes": ["By Löwdin's projections, Cu1's d orbitals hold 9.74 electrons, and dxy + dx²−y² − (dxz + dyz)/2 − dz² is −0.02, with z along the axis of Vzz; Cu2's d orbitals hold 9.73 electrons, and dxy + dx²−y² − (dxz + dyz)/2 − dz² is −0.03, with z along the axis of Vzz. These counts move charge from anions to cations, so they compare only between sites with like neighbours, and to about 0.03 electron. A positive imbalance makes Vzz more positive, but uneven p orbitals, which aren't counted, often outweigh it.", "At La and P, a coarser mesh of k-points may change the gradient by up to a quarter, or by 0.04 × 10²¹ V/m² where it is small.", "Where the asymmetry is near 1, Vzz's sign and axis say little."]}, "run_times": {"this_property": ["r²SCAN single point with electric field gradients (11 atoms, 1,296 k-points): 17 s on 16 vCPUs (AMD EPYC).", "r²SCAN single point with electric field gradients (11 atoms, 637 k-points): 36 s on 4 vCPUs (AMD EPYC).", "r²SCAN single point (11 atoms, 637 k-points): 46 s on 4 vCPUs (AMD EPYC).", "Together these used 10 vCPU-minutes."]}}